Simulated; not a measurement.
{"conductor": "Mo (bcc)", "grain_boundary": "asymmetric 33.6° boundary (-2 -13 5)/(-3 -3 2) (Σ33)", "guest": "C", "series": ["One C atom in each repeat of the asymmetric 33.6° boundary (-2 -13 5)/(-3 -3 2) (Σ33) of Mo (bcc)"], "method_of_the_energies": "Plane-wave PAW DFT in our DFT code, at 0 K, without vibrations or spin–orbit coupling. The periodic cell has 282 atoms, and two boundaries about 16 Å apart, which an inversion makes alike. r²SCAN relaxed its atoms (to 0.015 eV/Å, on a coarser mesh, and without the program's test for saddles) and its third vector. The energies are single points on a mesh of 16 k-points in the whole zone, in a single layer along the normal, with a Gaussian smearing of 0.15 eV extrapolated to none, and with the search for lower electronic states on. Those in PBEsol and RPBE are on r²SCAN's structures, scaled evenly to each method's own bulk volume. The plane waves fade out smoothly around 540 eV in r²SCAN, 510 eV in PBEsol and 510 eV in RPBE. The segregation energy is the cost of moving the guest to the boundary from the perfect crystal, so a negative one favours the boundary. In the perfect crystal the guest has the lowest of 2 forms that r²SCAN relaxed, in holes that a learned potential proposed or in an atom's place. That cell is fixed, and has 144 sites and 64 k-points. Any of the host's atoms that are gained or lost count at the bulk's energy. The clean boundary has the same cutoffs and k-points.", "method_of_the_resistance": "Landauer transmission at zero bias between two semi-infinite perfect crystals, from plane-wave PAW DFT in our DFT code, in r²SCAN, PBEsol and LAK (the meta-GGA of Lebeda, Aschebrock and Kümmel), all on one structure. The junction's potential comes from a slab of 407 atoms, with about 15 Å or more of each crystal, k-points that span 38 Å or more, a Gaussian smearing of 0.1 eV and no search for lower electronic states. Each crystal's potential comes from a bulk run of its own. The plane waves fade out smoothly around 540 eV in r²SCAN, 510 eV in PBEsol and 570 eV in LAK. The conductance per area, G, is averaged over the electrons' energies at 300 K, with the atoms at rest, and is summed over 42 inequivalent k-points in r²SCAN, on a fixed mesh of 10×8. With G₁ and G₂ the perfect crystals' ballistic conductances, the specific resistance is 1/G − (1/G₁ + 1/G₂)/2, a formula that takes the arriving electrons' directions to be randomised. 1 fΩ m² is 10⁻¹⁵ Ω m². The junction is one boundary of the periodic cell, cut midway to the next on each side, and not relaxed again. The program's second, refined self-consistent run was left out.", "structure_found_by": "The clean boundary is the lowest that r²SCAN relaxed after a search on learned potentials. The learned potential PET-MAD relaxed one C atom in each of 231 of the boundary's holes, which gave 76 unlike sites that lie within 4 Å of its plane and beside a disturbed atom. This series takes that potential's three lowest, and others spread evenly over its ranks. This one was number 48 from the lowest, and r²SCAN relaxed it, with no annealing. The guests repeat with the cell.", "tests": "For three lone O and C atoms at such boundaries in Ru and Cu, finer meshes at the boundary changed the segregation energy by at most 0.025 eV (2.5%). A finer sum over k-points, with 15 Å of each crystal in place of 11, changed the added resistance by at most 3% of itself. Thicker grains weren't tested with a guest. Without one, grains about 1.7 times as thick changed the resistance by 7% in MoSi2, by 4% in Cu and by under 2% in seven other conductors. On 15 ordered grain boundaries in 11 conductors, 25 Å of each crystal in the slab changed the resistance by at most 0.5%. As a second code, SIESTA with TBtrans repeated 21 of our smaller general boundaries and faults in PBEsol, on the same structures and by the same formula. Of those, 9 had guests, and all were drawn at random. Our DFT code's whole resistance differed from SIESTA's by a median 0.9%, and by at most 19%.", "lab_check": "We found no usable measurement of what a known amount of an impurity adds to a boundary's resistance. On elemental metals' clean boundaries this method missed its lab check, as in earlier studies, since real polycrystals resisted up to several times as much. These energies haven't been compared with measurements.", "geometry": {"chosen": "At random, from the boundaries with unlike planes on the two sides that fit a small periodic cell, are turned by over 15° and lie over 10° from a symmetric one, leaving out those near Σ3 to Σ11. It stands for a general boundary, but isn't a draw from a real film's.", "lower grain": {"plane": "(-2 -13 5)", "along_x": "[-1 -1 -3]"}, "upper grain": {"plane": "(-3 -3 2)", "along_x": "[-1 -1 -3]"}, "disorientation_deg": 33.6, "that_smallest_equivalent_rotation's_axis_from_the_boundary's_normal_deg": 90, "sigma": 33, "largest_strain_of_either_grain_in_the_plane_percent": 0.0, "r²SCAN_lattice_constants_A": [3.151, 3.151, 3.151]}, "guests_per_nm2": 0.72, "segregation_energy_eV": {"r²SCAN": -0.64, "PBEsol": -0.65, "RPBE": -0.59}, "resistance": {"r²SCAN": {"specific_resistance_fOhm_m2": 0.916, "conductance_per_fOhm_m2": 0.5748, "perfect_crystal's_ballistic_conductance_per_fOhm_m2": {"lower grain": 1.22, "upper grain": 1.21}, "percent_of_channels_reflected": {"lower grain": 53.0, "upper grain": 52.3}, "percent_that_must_reflect_for_want_of_a_channel_at_the_same_wavevector_of_this_cell": {"lower grain": 6.0, "upper grain": 4.0}, "change_in_the_resistance_on_every_other_k_point_percent": 2.1}, "PBEsol": {"specific_resistance_fOhm_m2": 0.884, "conductance_per_fOhm_m2": 0.595, "perfect_crystal's_ballistic_conductance_per_fOhm_m2": {"lower grain": 1.27, "upper grain": 1.24}, "percent_of_channels_reflected": {"lower grain": 53.0, "upper grain": 52.2}, "percent_that_must_reflect_for_want_of_a_channel_at_the_same_wavevector_of_this_cell": {"lower grain": 5.0, "upper grain": 4.0}, "change_in_the_resistance_on_every_other_k_point_percent": 2.4}, "LAK": {"specific_resistance_fOhm_m2": 0.97, "conductance_per_fOhm_m2": 0.5488, "perfect_crystal's_ballistic_conductance_per_fOhm_m2": {"lower grain": 1.18, "upper grain": 1.17}, "percent_of_channels_reflected": {"lower grain": 53.4, "upper grain": 53.0}, "percent_that_must_reflect_for_want_of_a_channel_at_the_same_wavevector_of_this_cell": {"lower grain": 6.0, "upper grain": 5.0}, "change_in_the_resistance_on_every_other_k_point_percent": 1.3}}, "its_range_across_methods_as_percent_of_their_mean": 9.3, "resistivity_that_one_such_boundary_across_a_line_every_10_nm_would_add_uOhm_cm": {"r²SCAN": 9.16, "PBEsol": 8.84, "LAK": 9.7}, "the_clean_boundary": {"r²SCAN_energy_J_m2": 2.08, "specific_resistance_fOhm_m2": {"r²SCAN": 0.838, "PBEsol": 0.813, "LAK": 0.886}}, "added_resistance": {"fOhm_m2": {"r²SCAN": 0.078, "PBEsol": 0.071, "LAK": 0.083}, "as_percent_of_the_clean": {"r²SCAN": 9.3, "PBEsol": 8.7, "LAK": 9.4}, "agreement": "Every method has the resistance rise.", "fOhm_m2_on_every_other_k_point": {"r²SCAN": 0.086, "PBEsol": 0.083, "LAK": 0.086}}, "the_boundary": {"about": "In r²SCAN, against the perfect crystal with as many atoms. An atom is disturbed if its dozen or so nearest neighbours lie, as a root mean square, over 0.27 Å from their places on either side. Those counts, the distances and the holes are of the host's atoms alone. A guest's neighbours reach to 1.25 times its shortest bond to another element, allowing for the atoms' sizes.", "guests": [{"height_over_the_boundary's_plane_A": -2.5, "neighbours_A": [["Mo", 1.95], ["Mo", 2.0], ["Mo", 2.14], ["Mo", 2.14], ["Mo", 2.18], ["Mo", 2.23]], "Voronoi_volume_A3": 9.4, "Bader_charge_e": -1.56}], "the_guest_in_the_bulk": {"sort": "an added atom", "neighbours_A": [["Mo", 1.95], ["Mo", 1.95], ["Mo", 2.18], ["Mo", 2.18], ["Mo", 2.18], ["Mo", 2.18]], "Voronoi_volume_A3": 9.2, "Bader_charge_e": -1.56}, "farthest_that_a_host_atom_moved_A": 0.53, "with_the_guests": {"repeat's_area_A2": 139.7, "excess_volume_A3_per_A2": 0.27, "disturbed_atoms_per_nm2": 32.9, "thickness_of_their_layer_A": 6.6, "change_in_pairs_within_3.8_A_per_nm2": {"Mo–Mo": -7.2}, "shortest_distances_A": {"Mo–Mo": {"here": 2.5, "in_the_bulk": 2.73}}, "roomiest_hole's_distance_to_its_atoms_A": {"here": 2.13, "in_the_bulk": 1.76}}, "clean": {"repeat's_area_A2": 139.7, "excess_volume_A3_per_A2": 0.24, "disturbed_atoms_per_nm2": 31.5, "thickness_of_their_layer_A": 5.3, "change_in_pairs_within_3.8_A_per_nm2": {"Mo–Mo": -8.6}, "shortest_distances_A": {"Mo–Mo": {"here": 2.5, "in_the_bulk": 2.73}}, "roomiest_hole's_distance_to_its_atoms_A": {"here": 2.09, "in_the_bulk": 1.76}}}, "structure": {"repeat_in_the_plane_A": [[10.4499, 0.0, 0.0], [0.0, 13.3676, 0.0]], "lower_crystal": {"fills_the_heights_below_A": 0.0, "vectors_A": [[-5.225, 0.0, 0.0], [0.0, -13.3676, 0.0], [0.475, 5.1985, 0.2239]], "atoms_A": [["Mo", 2.375, 4.085, -0.112]]}, "atoms_between_A": [["Mo", 8.078, 9.29, 0.103], ["Mo", 2.854, 9.29, 0.109], ["Mo", 3.321, 1.108, 0.342], ["Mo", 8.554, 1.11, 0.347], ["Mo", 9.024, 6.319, 0.559], ["Mo", 3.799, 6.312, 0.565], ["Mo", 9.5, 11.52, 0.782], ["Mo", 4.276, 11.515, 0.783], ["Mo", 9.972, 3.34, 1.012], ["Mo", 4.743, 3.334, 1.013], ["Mo", 0.003, 8.547, 1.22], ["Mo", 5.23, 8.544, 1.224], ["Mo", 5.698, 0.371, 1.462], ["Mo", 0.475, 0.376, 1.476], ["Mo", 6.173, 5.564, 1.673], ["Mo", 0.954, 5.566, 1.677], ["Mo", 1.425, 10.774, 1.906], ["Mo", 6.654, 10.778, 1.912], ["Mo", 7.11, 2.59, 2.121], ["Mo", 1.894, 2.6, 2.15], ["Mo", 7.598, 7.802, 2.336], ["Mo", 2.376, 7.791, 2.336], ["Mo", 2.853, 12.998, 2.587], ["Mo", 8.087, 13.006, 2.601], ["Mo", 8.547, 4.831, 2.777], ["Mo", 3.333, 4.819, 2.799], ["Mo", 3.804, 10.021, 3.008], ["Mo", 9.019, 10.029, 3.008], ["Mo", 9.489, 1.875, 3.273], ["Mo", 4.255, 1.849, 3.277], ["Mo", 9.969, 7.06, 3.453], ["Mo", 4.751, 7.044, 3.463], ["Mo", 5.228, 12.247, 3.69], ["Mo", -0.001, 12.238, 3.702], ["Mo", 0.49, 4.103, 3.923], ["Mo", 5.689, 4.072, 3.925], ["Mo", 6.175, 9.273, 4.124], ["Mo", 0.952, 9.261, 4.127], ["Mo", 6.638, 1.104, 4.37], ["Mo", 1.398, 1.118, 4.431], ["Mo", 7.106, 6.296, 4.556], ["Mo", 1.902, 6.294, 4.569], ["Mo", 2.4, 11.46, 4.804], ["Mo", 7.593, 11.514, 4.845], ["Mo", 8.011, 3.376, 4.969], ["Mo", 2.861, 3.38, 5.076], ["Mo", 3.341, 8.519, 5.233], ["Mo", 8.538, 8.536, 5.235], ["Mo", 3.81, 0.348, 5.52], ["Mo", 9.067, 0.398, 5.551], ["Mo", 9.498, 5.601, 5.641], ["Mo", 4.297, 5.526, 5.686], ["Mo", 9.907, 10.681, 5.908], ["Mo", 4.712, 10.716, 5.91], ["Mo", 5.201, 2.613, 6.198], ["Mo", 10.205, 3.006, 6.321], ["Mo", 0.477, 7.796, 6.348], ["Mo", 5.705, 7.797, 6.36], ["C", 0.505, 1.211, 6.415], ["Mo", 6.177, 12.982, 6.558], ["Mo", 1.015, 12.653, 6.595], ["Mo", 6.727, 4.768, 6.896], ["Mo", 1.516, 4.826, 6.952], ["Mo", 7.1, 9.927, 7.034], ["Mo", 1.917, 9.861, 7.066], ["Mo", 2.361, 1.941, 7.195], ["Mo", 7.59, 2.007, 7.219], ["Mo", 8.086, 7.04, 7.361], ["Mo", 2.886, 7.05, 7.367], ["Mo", 3.27, 12.35, 7.816], ["Mo", 8.444, 12.37, 7.816], ["Mo", 3.903, 4.009, 8.262], ["Mo", 9.413, 9.075, 8.285], ["Mo", 4.217, 9.075, 8.287], ["Mo", 5.112, 1.057, 8.393], ["Mo", 10.233, 0.959, 8.418], ["Mo", 5.323, 6.257, 8.432], ["Mo", 0.09, 6.316, 8.452], ["Mo", 5.509, 11.369, 8.612], ["Mo", 0.257, 11.308, 8.667], ["Mo", 9.276, 3.961, 8.684], ["Mo", 2.627, 6.073, 9.663], ["Mo", 7.841, 6.068, 9.664], ["Mo", 2.691, 1.658, 9.666], ["Mo", 7.889, 1.679, 9.68], ["Mo", 2.742, 10.656, 9.75], ["Mo", 7.952, 10.651, 9.754], ["Mo", 6.56, 8.412, 10.009], ["Mo", 6.41, 3.836, 10.014], ["Mo", 1.342, 8.418, 10.025], ["Mo", 1.234, 3.843, 10.042], ["Mo", 1.406, 12.892, 10.339], ["Mo", 6.622, 12.875, 10.369], ["Mo", 5.039, 6.105, 10.948], ["Mo", 5.089, 1.714, 10.95], ["Mo", 10.323, 1.729, 10.954], ["Mo", 10.269, 6.116, 10.963], ["Mo", 5.117, 10.535, 11.019], ["Mo", 10.335, 10.526, 11.036], ["Mo", 8.887, 8.316, 11.513], ["Mo", 3.665, 8.326, 11.513], ["Mo", 3.633, 3.88, 11.528], ["Mo", 8.968, 12.84, 11.533], ["Mo", 8.852, 3.886, 11.537], ["Mo", 3.738, 12.827, 11.551], ["Mo", 7.422, 6.121, 12.233], ["Mo", 2.2, 6.123, 12.236], ["Mo", 7.466, 1.703, 12.277], ["Mo", 2.242, 1.699, 12.278], ["Mo", 2.26, 10.578, 12.314], ["Mo", 7.481, 10.574, 12.316], ["Mo", 6.043, 8.333, 12.885], ["Mo", 6.026, 3.906, 12.889], ["Mo", 0.819, 8.336, 12.891], ["Mo", 0.811, 3.908, 12.893], ["Mo", 0.836, 12.828, 12.943], ["Mo", 6.062, 12.822, 12.952], ["Mo", 4.591, 6.119, 13.577], ["Mo", 9.816, 6.116, 13.58], ["Mo", 4.608, 1.686, 13.596], ["Mo", 9.833, 1.688, 13.599], ["Mo", 4.62, 10.573, 13.616], ["Mo", 9.844, 10.577, 13.617], ["Mo", 8.412, 8.339, 14.237], ["Mo", 3.191, 8.338, 14.238], ["Mo", 8.412, 3.905, 14.246], ["Mo", 3.186, 3.907, 14.249], ["Mo", 8.435, 12.824, 14.262], ["Mo", 3.209, 12.821, 14.264], ["Mo", 6.973, 6.12, 14.918], ["Mo", 1.751, 6.122, 14.921], ["Mo", 1.77, 10.577, 14.939], ["Mo", 6.996, 10.577, 14.941], ["Mo", 1.765, 1.678, 14.94], ["Mo", 6.989, 1.679, 14.944], ["Mo", 0.338, 8.35, 15.593], ["Mo", 5.562, 8.349, 15.593], ["Mo", 5.562, 3.898, 15.594], ["Mo", 0.34, 3.896, 15.598], ["Mo", 0.356, 12.812, 15.614], ["Mo", 5.581, 12.811, 15.615]], "upper_crystal": {"fills_the_heights_above_A": 15.941, "vectors_A": [[0.0, -4.4559, 0.0], [5.225, 0.0, 0.0], [-1.425, 2.2279, 0.6717]], "atoms_A": [["Mo", 9.364, 6.126, 16.277]]}}, "run_times": ["relaxations of the guest in the boundary's holes, on the learned potential PET-MAD (282 atoms): 467 s on 32 vCPUs (Intel Xeon).", "r²SCAN relaxation of the boundary with its guest, in our DFT code (282 atoms): 32 s on one H200.", "r²SCAN single points of the grains' perfect crystals, in our DFT code, 2 runs (1 atoms): 9 to 13 s each on one H200.", "r²SCAN relaxation of the clean boundary, in our DFT code (280 atoms): 13 s on one H200.", "relaxations of the guest in the perfect crystal's holes, on the learned potential PET-MAD (145 atoms): 44 s on 32 vCPUs (AMD EPYC).", "r²SCAN relaxation of the guest in the perfect crystal, in our DFT code, 2 runs (144 to 145 atoms): 14 to 24 s each on one H200.", "r²SCAN single point of the perfect supercell, in our DFT code, 2 runs (144 atoms): 8 to 79 s each on one H200.", "r²SCAN single point of the guest in the perfect crystal, in our DFT code (145 atoms): 89 s on one H200.", "PBEsol relaxation of the bulk, in our DFT code (1 atoms): 7 s on 16 vCPUs (AMD EPYC).", "PBEsol single point of the guest in the perfect crystal, in our DFT code (145 atoms): 55 s on one H200.", "PBEsol single point of the perfect supercell, in our DFT code (144 atoms): 38 s on one H200.", "RPBE relaxation of the bulk, in our DFT code (1 atoms): 9 s on 16 vCPUs (AMD EPYC).", "RPBE single point of the guest in the perfect crystal, in our DFT code (145 atoms): 60 s on one H100.", "RPBE single point of the perfect supercell, in our DFT code (144 atoms): 38 s on one H200.", "r²SCAN single point of the bicrystal with its guests, in our DFT code (282 atoms): 164 s on one H200.", "PBEsol single point of the bicrystal with its guests, in our DFT code (282 atoms): 88 s on one H200.", "PBEsol single points of the grains' perfect crystals, in our DFT code (1 atoms): 11 s on one H200.", "RPBE single point of the bicrystal with its guests, in our DFT code (282 atoms): 106 s on one H200.", "RPBE single points of the grains' perfect crystals, in our DFT code (1 atoms): 14 s on one H200.", "r²SCAN single point of the bicrystal, in our DFT code (280 atoms): 155 s on one H200.", "PBEsol single point of the bicrystal, in our DFT code (280 atoms): 84 s on one H200.", "RPBE single point of the bicrystal, in our DFT code (280 atoms): 87 s on one H200.", "r²SCAN transmission in our DFT code, 2 runs (406 to 407 atoms): 482 to 487 s each on one H200.", "PBEsol transmission in our DFT code, 2 runs (406 to 407 atoms): 444 to 457 s each on one H200.", "LAK transmission in our DFT code, 2 runs (406 to 407 atoms): 509 to 528 s each on one H200.", "r²SCAN relaxation of the boundary with its guests taken out again, in our DFT code (280 atoms): 22 s on one H200."]}